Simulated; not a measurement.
{"formula": "TlSn2(PO4)3", "space_group": "R-3c", "property": "band gap", "method": {"name": "HSE06, without phonons or spin–orbit coupling, but for the values that name the coupling", "program": "dft"}, "notes": ["The change that spin–orbit coupling makes to the gap is from HSE06 made self-consistent with it.", "Coordinates of k are in the reciprocal axes of the conventional cell."], "caution": "The crystal's structure or ground state is in some doubt; see the notes after the results.", "structure": {"cell": {"a": 8.493, "c": 24.133}, "sites": [["Tl", "6b", 0, 0, 0], ["Sn", "12c", 0, 0, 0.1532], ["P", "18e", 0.2863, 0, 0.25], ["O", "36f", 0.0257, 0.1972, 0.8999], ["O", "36f", 0.0664, 0.2215, 0.2005]], "relaxed_in": "r²SCAN", "starting_structure": "a calculated one from the Materials Cloud three-dimensional crystals database, as copied in the data set Massive Atomic Diversity"}, "values": {"band_gap_eV": 5.03, "gap_type": "indirect, but nearly direct", "valence_top_at": "zone-boundary point k = (0, 0.5, 1)", "conduction_bottom_at": "Γ", "least_direct_gap_eV": 5.05, "least_direct_gap_at": "Γ", "band_gap_with_spin_orbit_eV": 5.03, "least_direct_gap_with_spin_orbit_eV": 5.05}, "ground_state": {"method": "r²SCAN", "program": "dft", "energy_above_hull_meV_per_atom": 6, "band_gap_eV": 4.14, "band_gap_with_spin_orbit_eV": 4.14, "magnetic_order": "none"}, "notes_on_the_results": {"notes": ["The remaining notes are on the crystal's structure and ground state.", "The crystal lies 6 meV per atom above another structure of this formula, one built by analogy with a form of RbSn₂P₃O₁₂, in space group R-3."], "on_the_method": {"known_error": "In our tests on crystals other than halides to which it gave 4 to 6 eV, HSE06 missed 14 measured band gaps by 0.4 eV on average, nearly always too narrow, and 28 edges of absorption by as much, either way."}}, "run_times": {"this_property": ["HSE06 single point with band energies (36 atoms, 16 k-points, bands at 3 k-points): 47 s on 16 vCPUs (AMD EPYC).", "HSE06 single point (36 atoms, 2×2×2 k-mesh): 14 s on 16 vCPUs (AMD EPYC).", "HSE06+SOC single point (36 atoms, 2×2×2 k-mesh): 56 s on 32 vCPUs (AMD EPYC).", "Together these used 46 vCPU-minutes."]}}